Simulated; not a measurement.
{"formula": "CePuAs2", "space_group": "P4/mmm", "property": "Bader charges", "method": {"name": "r²SCAN+rVV10, with Bader's analysis of the density", "program": "our DFT code", "known_error": "In our tests on over 100 crystals, our DFT code's and VASP's mean charges of an element differed by 0.01 e in the median, and by about 0.3 e at most, in perchlorates, where our DFT code's match a calculation with all the electrons."}, "notes": ["A Bader charge is not an oxidation state: in a salt it's usually smaller, and in an alloy it also counts how the atoms share the space.", "Our own script averages the atoms' charges, and gives any maximum of the density on a bond between two like atoms of a non-metal or metalloid to those atoms.", "Electrons between the atoms, as in an electride, count as an atom's unless the density has a maximum there.", "The values leave out spin–orbit coupling.", "The remaining notes are on the crystal's structure and ground state.", "r²SCAN leaves the 4f electron of trivalent Ce at the Fermi level, which can make an insulator a metal. A partly filled 4f shell has several states in r²SCAN, and a calculation can end in one that is up to 0.1 eV per atom above the lowest.", "A partly filled 5f shell has several states in r²SCAN, and a calculation can end in one that is up to 0.1 eV per atom above the lowest, with another gap and another ranking of the magnetic orders. In our tests, r²SCAN's volumes for metals with moments on plutonium ran from 6% too small to 10% too large.", "The ground state's moments on plutonium are the spins alone, without the orbital moments that spin–orbit coupling brings. The real moments on plutonium, and their order, may be quite different, and in many such metals they vanish.", "DFT can miss strong correlation in the 5f bands of plutonium, so the real states at the Fermi level may be quite different.", "r²SCAN+rVV10 can give a metal moments that are too large, or that the real one lacks, and can choose the wrong order."], "caution": "The crystal's structure or ground state is in some doubt; see the notes after the results.", "values": {"mean_charges_e": {"Ce": 1.63, "Pu": 1.55, "As": -1.59}, "mean_basin_volumes_Å3": {"Ce": 21.3, "Pu": 22.5, "As": 31.9}}, "structure": {"cell": {"a": 4.239, "c": 5.983}, "sites": [["Ce", "1a", 0, 0, 0], ["Pu", "1d", 0.5, 0.5, 0.5], ["As", "1b", 0, 0, 0.5], ["As", "1c", 0.5, 0.5, 0]], "relaxed_in": "r²SCAN+rVV10", "starting_structure": "a calculated one, made by putting other elements into a structure from the Materials Project or the Crystallography Open Database and relaxing it with the learned potential PET-OMat"}, "ground_state": {"method": "r²SCAN+rVV10", "program": "our DFT code", "energy_above_hull_meV_per_atom": 12, "magnetic_order": "antiferromagnetic", "kind_of_order_is_decided_in_this_method": false}, "notes_on_the_results": {"notes": ["The remaining notes are on the crystal's structure and ground state.", "Another structure of this formula, one from Alexandria in space group R-3m, lies 7 meV per atom below the crystal."]}, "run_times": {"this_property": ["Our DFT code, r²SCAN+rVV10 single point with Bader charges (8 atoms, 420 k-points, spin-polarised): 12 min on 16 vCPUs (Intel Xeon)."]}}